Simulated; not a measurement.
{"formula": "TiFeSi2", "space_group": "Pbam", "property": "Bader charges", "method": {"name": "r²SCAN, with Bader's analysis of the density", "program": "our DFT code", "known_error": "In our tests on over 100 crystals, our DFT code's and VASP's mean charges of an element differed by 0.01 e in the median, and by about 0.3 e at most, in perchlorates, where our DFT code's match a calculation with all the electrons."}, "notes": ["Sites are numbered by element in the order of the structure's list, and are given only where an element's atoms differ by 0.05 e or more.", "A Bader charge is not an oxidation state: in a salt it's usually smaller, and in an alloy it also counts how the atoms share the space.", "Our own script averages the atoms' charges, and gives any maximum of the density on a bond between two like atoms of a non-metal or metalloid to those atoms.", "Electrons between the atoms, as in an electride, count as an atom's unless the density has a maximum there.", "The remaining notes are on the crystal's structure and ground state.", "r²SCAN can give a metal moments that are too large, or that the real one lacks, and can choose the wrong order."], "structure": {"cell": {"a": 8.588, "b": 9.379, "c": 7.628}, "sites": [["Ti", "4g", 0.1704, 0.1796, 0], ["Ti", "8i", 0.1709, 0.4554, 0.2378], ["Fe", "4e", 0, 0, 0.2451], ["Fe", "8i", 0.0859, 0.7496, 0.2492], ["Si", "4g", 0.0372, 0.6211, 0], ["Si", "4g", 0.1276, 0.8969, 0], ["Si", "4h", 0.0369, 0.6241, 0.5], ["Si", "4h", 0.1254, 0.9049, 0.5], ["Si", "8i", 0.1671, 0.1835, 0.3465]], "relaxed_in": "r²SCAN", "starting_structure": "a measured one from the Crystallography Open Database"}, "values": {"mean_charges_e": {"Ti": 1.35, "Fe": -0.44, "Si": -0.46}, "charges_of_unlike_sites_e": {"Fe1": -0.32, "Fe2": -0.49, "Si1": -0.91, "Si2": -0.78, "Si3": -0.28, "Si4": -0.07, "Si5": -0.34}, "mean_basin_volumes_Å3": {"Ti": 9.8, "Fe": 11.9, "Si": 14.8}}, "ground_state": {"method": "r²SCAN", "program": "our DFT code", "energy_above_hull_meV_per_atom": 0, "magnetic_order": "antiferromagnetic"}, "run_times": {"this_property": ["Our DFT code, r²SCAN single point with Bader charges (48 atoms, 160 k-points, spin-polarised): 9.2 min on 16 vCPUs (AMD EPYC)."]}}